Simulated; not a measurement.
{"reaction": "Sc(NiPr2)3 → Sc(NHiPr)(NiPr2)2 + propene", "what": "Loss of an alkene from NiPr2 in tris(diisopropylamido)scandium, in the gas", "ligands": {"NiPr2": "diisopropylamido", "NHiPr": "isopropylamido"}, "about": "Each species is calculated as one uncharged molecule in vacuum, in its lowest form found, whatever its form in a real solid, liquid or vapour. Molecules are chosen to fill series, and some have never been made.", "series": ["Loss of an alkene from NiPr2 in M(NiPr2)3, in the gas", "Loss of an alkene from X in ScX3, in the gas"], "method": {"program": "The DFT code, in Gaussian basis sets, with all electrons and scalar relativity (X2C).", "structures": "Shapes, conformers and spins were searched with the learned potential OrbMol-v2. The lowest few of each spin were then relaxed in PBE0-D3(BJ), which also gave the harmonic vibrations. That used x2c-TZVPPall on C and H, and the energies' basis on other atoms.", "energies": "Single points on those structures, each with a search for lower electronic states, in x2c-TZVPPall (quadruple zeta from K on) with added diffuse functions, and with no counterpoise correction. Open shells are unrestricted, and so is a singlet where that lowers it. Each species has the spin that is lowest in ωB97M-V, which is the main method. ωB97M(2) is a double hybrid.", "thermal_terms": "An ideal gas at 1 bar, of rigid rotors with PBE0-D3(BJ)'s unscaled harmonic vibrations. The entropy of modes under about 100 cm⁻¹ is damped by Grimme's formula. Only one conformer counts, so entropies and free energies of floppy molecules are rough. All the methods share these terms, and the spin–orbit shift.", "charges_and_bond_orders": "Intrinsic charges and spin populations come from the DFT code's own form of intrinsic atomic orbitals, and bond orders are Wiberg–Mayer indices in similar orbitals.", "spin_orbit_coupling": "Only degenerate radicals' first-order lowering is counted, from their PBE0 orbitals, or for a free atom from the DFT code's built-in PBE atom."}, "check_against_measurements": "This kind of step is unchecked, as the check had no such case. On 16 measured enthalpies of reductive elimination (of H2, CH4, SiH4 or a halogen, mostly from groups 13 and 14), ωB97M-V is off by a mean of 11 kJ/mol (3.7%), and passes the marks that were set beforehand.", "check_of_the_search": "Of 139 random reactions that were searched again, with 2.5 times the effort and other random starts, 0 of 263 species and 2 of 32 saddles came out over 4 kJ/mol lower. The largest fall in a barrier was 41 kJ/mol (13%). The reaction enthalpies moved by a mean of 0.1 kJ/mol (0.04%). That leaves out 1 whose repeat hadn't ended.", "products_less_reactants": {"enthalpy_at_298_K_kJ_per_mol": {"ωB97M-V": 68.3, "PBE0-D3(BJ)": 76.9, "r²SCAN-D4": 66.6, "ωB97M(2)": 68.5}, "agreement": "The 4 values agree on its sign. They span 10 kJ/mol, or 15% of ωB97M-V's.", "its_parts_kJ_per_mol": {"ωB97M-V electronic energy": 78.1, "spin–orbit shift": 0.0, "PBE0-D3(BJ) zero-point energy": -14.0, "heating to 298 K": 4.2}, "PBE0-D3(BJ)_entropy_at_298_K_J_per_mol_K": 213, "ωB97M-V_Gibbs_energy_at_1_bar_kJ_per_mol": {"298 K": 5, "500 K": -38, "700 K": -79}, "D3(BJ)_dispersion's_part_of_PBE0's_value_kJ_per_mol": 38.2}, "barrier": {"path": "One step, in the reactant's spin, in which a hydrogen moves from the alkyl group's second carbon to the ligand's donor atom, whose bond to that group breaks. No other mechanism was searched, and one may be faster.", "no_result": "In 32 tries the learned potential OrbMol-v2 found no saddle point that joins these reactants and products. That doesn't show that there is none."}, "species": [{"species": "Sc(NiPr2)3", "name": "tris(diisopropylamido)scandium", "formula": "C18H42N3Sc", "spin": "singlet", "starts_relaxed": {"by the learned potential": 56, "by DFT, until clearly higher": 1}, "in_PBE0-D3(BJ)": {"bonds_to_the_centre": [{"ligand": "NiPr2", "count": 3, "distances_Å": {"Sc–N": 2.032}, "bond_order": 0.81, "relaxed_force_constant_N_per_m": 218, "ligand's_intrinsic_charge_e": -0.42}], "angles_degrees": {"N–Sc–N": [115, 117, 118]}, "centre's_charge_e": {"intrinsic": 1.27, "Bader": 1.98}, "dipole_moment_D": 2.53, "highest_filled_level_eV": -5.11, "orbital_gap_eV": 4.72, "zero_point_energy_kJ_per_mol": 1528.5, "entropy_at_298_K_J_per_mol_K": 780, "strongest_harmonic_infrared_bands_[cm⁻¹,km/mol]": [[1210, 205], [1223, 221], [2935, 124], [3038, 133], [3118, 279]], "atoms_Å": "Sc 0.000 0.000 0.000; C 0.439 4.239 -0.677; C 0.740 2.848 -1.232; C -0.338 2.459 -2.229; N 0.853 1.833 -0.203; C 1.798 2.131 0.857; C 1.862 0.946 1.816; C 3.207 2.445 0.360; H 1.232 4.608 -0.025; H 0.323 4.955 -1.493; H -0.490 4.225 -0.101; H 1.686 2.923 -1.796; H -0.169 1.456 -2.623; H -0.362 3.159 -3.067; H -1.324 2.476 -1.755; H 1.459 2.996 1.452; H 0.872 0.696 2.220; H 2.306 0.066 1.329; H 2.498 1.160 2.675; H 3.881 2.626 1.201; H 3.602 1.608 -0.222; H 3.225 3.330 -0.276; C -2.823 -2.158 1.840; C -1.546 -1.363 2.100; C -0.331 -2.213 1.741; N -1.490 -0.107 1.375; C -2.350 0.919 1.934; C -2.741 1.930 0.871; C -1.704 1.634 3.120; H -2.867 -3.054 2.466; H -2.870 -2.466 0.793; H -3.711 -1.562 2.052; H -1.492 -1.171 3.185; H -0.351 -3.181 2.242; H 0.604 -1.725 2.044; H -0.309 -2.428 0.663; H -3.278 0.454 2.298; H -3.393 2.704 1.281; H -3.258 1.445 0.042; H -1.845 2.420 0.481; H -0.850 2.225 2.778; H -1.351 0.923 3.870; H -2.409 2.312 3.610; C 2.181 -1.382 -1.222; C 1.077 -1.545 -2.260; C 1.470 -0.797 -3.533; N -0.188 -1.110 -1.696; C -1.343 -1.599 -2.421; C -1.626 -3.077 -2.152; C -2.570 -0.766 -2.091; H 1.973 -1.968 -0.319; H 2.312 -0.321 -0.964; H 3.149 -1.715 -1.601; H 1.029 -2.617 -2.507; H 1.676 0.252 -3.305; H 0.672 -0.830 -4.275; H 2.365 -1.231 -3.987; H -1.165 -1.497 -3.503; H -1.908 -3.223 -1.107; H -2.444 -3.443 -2.778; H -0.752 -3.699 -2.355; H -3.451 -1.138 -2.617; H -2.419 0.277 -2.375; H -2.776 -0.799 -1.018"}}, {"species": "Sc(NHiPr)(NiPr2)2", "name": "bis(diisopropylamido)(isopropylamido)scandium", "formula": "C15H36N3Sc", "spin": "singlet", "starts_relaxed": {"by the learned potential": 48, "by DFT, until clearly higher": 2}, "in_PBE0-D3(BJ)": {"bonds_to_the_centre": [{"ligand": "NHiPr", "count": 1, "distances_Å": {"Sc–N": 2.005}, "bond_order": 0.91, "relaxed_force_constant_N_per_m": 243, "ligand's_intrinsic_charge_e": -0.43}, {"ligand": "NiPr2", "count": 1, "distances_Å": {"Sc–N": 2.03}, "bond_order": 0.83, "relaxed_force_constant_N_per_m": 222, "ligand's_intrinsic_charge_e": -0.44}, {"ligand": "NiPr2", "count": 1, "distances_Å": {"Sc–N": 2.019}, "bond_order": 0.8, "relaxed_force_constant_N_per_m": 228, "ligand's_intrinsic_charge_e": -0.41}], "angles_degrees": {"N–Sc–N": [113, 121, 124]}, "centre's_charge_e": {"intrinsic": 1.29, "Bader": 1.98}, "dipole_moment_D": 1.37, "highest_filled_level_eV": -5.48, "orbital_gap_eV": 5.04, "zero_point_energy_kJ_per_mol": 1305.2, "entropy_at_298_K_J_per_mol_K": 729, "strongest_harmonic_infrared_bands_[cm⁻¹,km/mol]": [[566, 126], [2948, 105], [3032, 161], [3108, 163], [3120, 276]], "atoms_Å": "Sc 0.000 0.000 0.000; C 2.326 3.038 -1.659; C 1.078 2.202 -1.917; C 0.143 2.916 -2.886; N 0.406 1.842 -0.682; H 2.856 3.270 -2.586; H 3.010 2.515 -0.988; H 2.053 3.986 -1.183; H 1.394 1.266 -2.394; H -0.732 2.299 -3.098; H -0.209 3.856 -2.449; H 0.641 3.150 -3.831; H 0.176 2.689 -0.171; C -0.847 1.732 3.305; C -1.558 0.665 2.478; C -2.409 1.304 1.387; N -0.627 -0.296 1.908; C -0.331 -1.387 2.818; C 1.021 -2.001 2.503; C -1.416 -2.462 2.789; H -1.555 2.394 3.810; H -0.205 2.339 2.660; H -0.213 1.272 4.064; H -2.255 0.139 3.149; H -3.091 2.050 1.798; H -3.007 0.550 0.870; H -1.797 1.832 0.643; H -0.281 -0.994 3.846; H 1.248 -2.831 3.175; H 1.815 -1.257 2.597; H 1.029 -2.391 1.480; H -1.426 -2.949 1.810; H -2.404 -2.032 2.962; H -1.245 -3.228 3.550; C -0.245 -1.922 -3.466; C -0.383 -2.063 -1.954; C -1.685 -1.402 -1.502; N 0.698 -1.461 -1.207; C 2.040 -1.885 -1.522; C 3.015 -1.061 -0.695; C 2.273 -3.375 -1.295; H 0.645 -2.433 -3.836; H -0.165 -0.866 -3.741; H -1.109 -2.351 -3.979; H -0.479 -3.138 -1.726; H -1.695 -0.331 -1.768; H -1.857 -1.528 -0.422; H -2.557 -1.830 -1.995; H 2.266 -1.677 -2.581; H 2.883 -1.264 0.372; H 4.050 -1.298 -0.946; H 2.868 0.009 -0.869; H 3.300 -3.652 -1.548; H 1.607 -3.985 -1.908; H 2.096 -3.633 -0.248"}}, {"species": "propene", "name": "propene", "formula": "C3H6", "smiles": "C=CC", "spin": "singlet"}], "run_times": ["search over shapes, conformers and spins, with the learned potential OrbMol-v2, 3 runs (9 to 64 atoms): 18 to 1,192 s each on 4 vCPUs (AMD EPYC, Intel Xeon).", "PBE0-D3(BJ) relaxations and vibrations, in the DFT code, 2 runs (55 to 64 atoms): 864 to 1,171 s each on 32 vCPUs (AMD EPYC, Intel Xeon).", "single points in four functionals, with PBE0's charges and bond orders, in the DFT code, 2 runs (55 to 64 atoms): 458 to 660 s each on 32 vCPUs (AMD EPYC, Intel Xeon).", "PBE0-D3(BJ) relaxations and vibrations, in the DFT code (9 atoms): 12 s on 4 vCPUs (AMD EPYC).", "single points in four functionals, with PBE0's charges and bond orders, in the DFT code (9 atoms): 27 s on 4 vCPUs (AMD EPYC).", "search for the saddle point, with the learned potential OrbMol-v2 (64 atoms): 2,150 s on 4 vCPUs (Intel Xeon)."]}